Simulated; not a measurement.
{"formula": "CoPdO2", "space_group": "R-3m", "property": "the elastic constants, and the bulk, shear and Young's moduli", "method": {"name": "small strains, starting from the crystal as relaxed in BEEF-vdW", "program": "VASP 6.6.1", "run_in": "BEEF-vdW", "as_run": ["VASP strained the relaxed crystal, in BEEF-vdW."], "in_general": "The cell is strained slightly along each independent direction, its atoms are relaxed, and the elastic constants are read from the stresses, in the ground state's own method and magnetic order. The moduli are Hill's means for a dense polycrystal at 0 K. They say how a perfect crystal gives at first, and nothing of when it yields or breaks. Our DFT code, VASP or ABINIT gives the forces and stresses, and our own scripts fit the constants to them. Outside our DFT code they also relax the atoms, and they correct VASP's stress for its cutoff."}, "notes": ["VASP strained the relaxed crystal, in BEEF-vdW."], "structure": {"cell": {"a": 2.886, "c": 17.988}, "sites": [["Co", "3a", 0, 0, 0], ["Pd", "3b", 0, 0, 0.5], ["O", "6c", 0, 0, 0.387]], "relaxed_in": "BEEF-vdW", "starting_structure": "a calculated one from the Materials Project"}, "values": {"bulk_modulus_in_GPa": 184, "shear_modulus_in_GPa": 82, "Young's_modulus_in_GPa": 213}, "notes_on_the_results": {"notes": ["Elastic constants in GPa (atoms relaxed under strains of about 2%, x along a and y in the plane of a and b): C₁₁ = 287, C₁₂ = 104, C₁₃ = 112, C₃₃ = 469, C₄₄ = 54.2, C₁₄ = −3.5.", "A polycrystal, by Hill's mean: bulk modulus 184 GPa, shear modulus 81.6 GPa, Young's modulus 213 GPa, Poisson's ratio 0.31."]}, "run_times": {"this_calculation": ["The learned potential PET-OMat, finite-difference Hessian to precondition DFT's relaxation, 4 runs (4 atoms): 10 s each on 4 vCPUs (AMD EPYC), summing to 40 s.", "VASP, BEEF-vdW relaxation in a fixed cell for the elastic constants, 4 runs (4 atoms, 25×25×25 k-mesh, 3 steps): 63 min to 1.8 h each on 16 vCPUs, summing to 5.6 h.", "Together these used 90 vCPU-hours."]}}